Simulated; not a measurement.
{"formula": "Ag5Sn2", "space_group": "C2/c", "property": "Bader charges", "method": {"name": "r²SCAN, with Bader's analysis of the density", "program": "our DFT code", "known_error": "In our tests on over 100 crystals, our DFT code's and VASP's mean charges of an element differed by 0.01 e in the median, and by about 0.3 e at most, in perchlorates, where our DFT code's match a calculation with all the electrons."}, "notes": ["A Bader charge is not an oxidation state: in a salt it's usually smaller, and in an alloy it also counts how the atoms share the space.", "Our own script averages the atoms' charges, and gives any maximum of the density on a bond between two like atoms of a non-metal or metalloid to those atoms.", "Electrons between the atoms, as in an electride, count as an atom's unless the density has a maximum there.", "The values leave out spin–orbit coupling.", "The remaining notes are on the crystal's structure and ground state.", "r²SCAN puts grey tin, the reference for Sn, about 0.1 eV per atom too far below white tin, the metal (against the real difference in Mehl et al., arXiv:2010.07168). So a metal's formation energy can be about 0.1 eV too high for each Sn atom, as our fit to measured intermetallics also finds, with a wide scatter. That changes its energy above the hull only where elemental Sn is a competing phase."], "structure": {"cell": {"a": 13.543, "b": 5.199, "c": 7.723, "beta": 94.41}, "sites": [["Ag", "4e", 0, 0.1582, 0.25], ["Ag", "8f", 0.1496, 0.1569, 0.9646], ["Ag", "8f", 0.2116, 0.3288, 0.3145], ["Sn", "8f", 0.0819, 0.3298, 0.6058]], "relaxed_in": "r²SCAN", "starting_structure": "a calculated one from the Alexandria database"}, "values": {"mean_charges_e": {"Ag": -0.08, "Sn": 0.21}, "mean_basin_volumes_Å3": {"Ag": 18.4, "Sn": 21.7}}, "ground_state": {"method": "r²SCAN", "program": "our DFT code", "energy_above_hull_meV_per_atom": 62, "magnetic_order": "none"}, "run_times": {"this_property": ["Our DFT code, r²SCAN single point with Bader charges (14 atoms, 360 k-points): 27 s on 16 vCPUs (AMD EPYC)."]}}